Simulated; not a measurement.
{"formula": "CuRh3O6", "space_group": "R3", "property": "band gap", "method": {"name": "HSE06, without phonons or spin–orbit coupling", "program": "dft", "known_error": "In our tests on nine magnetic oxides of copper, HSE06's gap was always wider than the measured one, by 1.4 eV on average."}, "notes": ["The least direct gap is taken within one spin.", "HSE06's band edges were sought on its k-mesh, at points where the ground state's bands lie at or near their edges, and where its own levels pointed to a narrower gap. So a place that symmetry doesn't fix is usually taken from those bands, and is only rough.", "An atomic sphere holds only a third to three quarters of a 4d or 5d ion's spin.", "Coordinates of k are in the reciprocal axes of the conventional cell.", "The remaining notes are on the crystal's structure and ground state.", "r²SCAN binds monovalent Cu in oxides too weakly against divalent Cu and the metal, by about 0.1 eV for each Cu atom in our test against measurement. So it makes Cu₂O unstable against CuO and Cu, though the real one is stable.", "Without a U, r²SCAN can turn an insulating oxide or halide with moments into a metal.", "r²SCAN can give a metal moments that are too large, or that the real one lacks, and can choose the wrong order."], "caution": "Some of these results are doubtful; see the notes after them.", "values": {"band_gap_eV": 0.75, "gap_type": "indirect", "valence_top_at": "Γ", "conduction_bottom_at": "near k = (0, 0, 0.48)", "least_direct_gap_eV": 0.8, "least_direct_gap_at": "near k = (0, 0, 0.19)", "sizes_of_the_largest_moments_within_atomic_spheres_μB": {"Cu": 0.91, "O": 0.14, "Rh": 0.14}}, "structure": {"cell": {"a": 5.099, "c": 13.776}, "sites": [["Cu", "3a", 0, 0, 0], ["Rh", "3a", 0, 0, 0.201], ["Rh", "3a", 0, 0, 0.5077], ["Rh", "3a", 0, 0, 0.7053], ["O", "9b", 0.0029, 0.6975, 0.1057], ["O", "9b", 0.0328, 0.3646, 0.2722]], "relaxed_in": "r²SCAN", "starting_structure": "a calculated one from the Alexandria database"}, "ground_state": {"method": "r²SCAN", "program": "dft", "energy_above_hull_meV_per_atom": 47, "band_gap_eV": 0.0, "magnetic_order": "ferromagnetic"}, "notes_on_the_results": {"notes": ["At their nearest, the two edges' k-points lie 0.22 Å⁻¹ apart.", "Both edges belong to the minority spin.", "HSE06 can hold up moments and open a false gap in a compound of a 4d or 5d metal that is really a metal, as many ruthenates and molybdates are.", "The structure was relaxed as a metal's, since r²SCAN leaves it no gap."]}, "run_times": {"this_property": ["HSE06 single point with band energies, 4 runs (10 atoms, 196 k-points, spin-polarised): from 45 s to 1.9 min (both of those: bands at 7 k-points) on 16 vCPUs, summing to 5.3 min.", "PBEsol+U single point, 6 runs (10 atoms, 3×3×3 k-mesh, spin-polarised): 4 to 11 s each on 4 vCPUs (Intel Xeon), summing to 53 s.", "PBEsol+U search for the lowest filling of the orbitals (10 atoms, 3×3×3 k-mesh, spin-polarised, light settings): 9 s on 4 vCPUs (Intel Xeon).", "Together these used 89 vCPU-minutes."]}}